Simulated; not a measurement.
{"formula": "Ag2AuAsS4", "space_group": "I-4", "property": "effective masses", "method": {"name": "r²SCAN without spin–orbit coupling or phonons, as the bare bands' conductivity masses, averaged over each edge's carriers at 300 K", "program": "The DFT code and BoltzTraP2 26.3.1"}, "notes": ["A carrier's mass is the harmonic mean over directions.", "The distance to the next band is the least at one k-point, among the states within 0.1 eV of the edge.", "A density-of-states mass gives the effective density of states at 300 K, and can lie under the conductivity mass where a band isn't parabolic.", "Spin–orbit coupling on its heavy atoms can change the masses markedly.", "Spin–orbit coupling splits a degenerate valence top, and can make the holes' density-of-states mass lighter.", "The remaining notes are on the crystal's structure and ground state.", "The ground state's two gaps alone don't show whether spin–orbit coupling has inverted the bands.", "r²SCAN puts Cu's and Ag's filled d levels too high, so such a compound's gap is typically 0.6 to 1.1 eV too narrow, and can close."], "caution": "Some of these results are doubtful; see the notes after them.", "values": {"electron_mass_mₑ": 0.093, "electron_masses_by_direction_mₑ": {"in the ab plane": 0.083, "along c": 0.12}, "electron_density_of_states_mass_mₑ": 0.08, "effective_density_of_conduction_states_at_300_K_per_cm3": 5.7e+17, "conduction_bottom_at": "Γ", "distance_to_the_next_conduction_band_eV": 2.27, "hole_mass_mₑ": 0.76, "hole_masses_by_direction_mₑ": {"in the ab plane": 0.81, "along c": 0.69}, "hole_density_of_states_mass_mₑ": 1.5, "effective_density_of_valence_states_at_300_K_per_cm3": 4.8e+19, "valence_top_at": "Γ", "distance_to_the_next_valence_band_eV": 0.0}, "structure": {"cell": {"a": 5.722, "c": 11.01}, "sites": [["Ag", "2a", 0, 0, 0], ["Ag", "2c", 0, 0.5, 0.25], ["Au", "2b", 0, 0, 0.5], ["As", "2d", 0, 0.5, 0.75], ["S", "8g", 0.2195, 0.2724, 0.6335]], "relaxed_in": "r²SCAN", "starting_structure": "a calculated one from the Alexandria database"}, "ground_state": {"method": "r²SCAN", "program": "dft", "energy_above_hull_meV_per_atom": 93, "magnetic_order": "none"}, "notes_on_the_results": {"notes": ["Two bands meet at the valence top, to within 5 meV.", "The gap of these bands, 0.26 eV, is well under HSE06's with spin–orbit coupling, 0.82, so a light band's mass is probably too light."], "on_the_method": {"known_error": "These bands' gap is far from HSE06's, which our tests don't cover, and a light band's mass can then be off by a factor of two or more."}}, "run_times": {"this_property": ["r²SCAN single point with band energies (8 atoms, 128 k-points, bands at 48 k-points): 20 s on 4 vCPUs (AMD EPYC).", "r²SCAN single point with band energies, 5 runs (8 atoms, 128 k-points): from 11 s (bands at 265 k-points) to 22 s (bands at 266 k-points) on 16 vCPUs (AMD EPYC), summing to 84 s.", "BoltzTraP2, band interpolation and Boltzmann transport (8 atoms, 4 bands, 833 irreducible k-points): 27 s on 4 vCPUs (Intel Xeon).", "Together these used 26 vCPU-minutes."]}}